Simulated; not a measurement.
{"formula": "Sr2Zn2O2TeSe", "space_group": "P3m1", "property": "Seebeck coefficient against doping and temperature", "of": {"carriers": "electrons"}, "method": {"name": "Boltzmann equation at a constant relaxation time, on r²SCAN's bands with spin–orbit coupling", "program": "The DFT code and BoltzTraP2 26.3.1", "known_error": "In our only tests with gaps over 1 eV in r²SCAN, on three oxides and TiCoSb, whose gaps reach 2.2 eV, it fell short of all 14 measured coefficients, typically by a third. Our checks add no k-points between the lines that a note describes, so a value can occasionally be off by several times what they show, above all where many bands cross near an edge, as in a supercell."}, "notes": ["Each mass is that of one parabolic band with as many electrons and the same conductivity or Seebeck coefficient.", "The values without an axis are for grains of all orientations side by side.", "While one sign of carrier conducts, the coefficient depends on how the relaxation time changes with energy, and not on its length. The second set of values has scattering in proportion to the density of states, which in doped crystals missed measurements by more, nearly always falling short, and sometimes had the wrong sign.", "The highest power factor is sought among the dopings of 10¹⁷ to 10²¹ per cm³ that give the coefficient the carriers' own sign, and leave the Fermi level within 0.5 eV of the gap.", "Doping only moves the Fermi level in the static crystal's bands, which is crude at 10²¹ per cm³. Phonon drag and polarons are left out, and whether the crystal can be so doped or so heated isn't calculated.", "The remaining notes are on the crystal's structure and ground state.", "The gap of an oxide of Zn, Cd, In or tetravalent Sn in r²SCAN is often half the real one.", "With spin–orbit coupling a gap in r²SCAN is usually too narrow, so it needn't be nearer the real one than the gap without."], "caution": "Some of these results are doubtful; see the notes after them.", "values": {"net_doping_per_cm3": [1e+18, 1e+19, 1e+20, 1e+21], "seebeck_coefficient_microvolt_per_K": {"300 K": [-322, -145, -43, null], "600 K": [-419, -229, -79, null], "900 K": [-474, -280, -109, null]}, "seebeck_coefficient_with_scattering_by_density_of_states_microvolt_per_K": {"300 K": [-271, -99, -31, null], "600 K": [-360, -172, -55, null], "900 K": [-417, -225, -79, null]}, "seebeck_coefficient_by_axis_microvolt_per_K": {"a": {"300 K": [-324, -147, -45, null], "600 K": [-424, -234, -82, null], "900 K": [-479, -285, -112, null]}, "c": {"300 K": [-310, -129, -8, null], "600 K": [-385, -192, -30, null], "900 K": [-426, -230, -54, null]}}, "conductivity_over_relaxation_time_1e18_per_ohm_m_s": {"300 K": [0.12, 1.1, 9.4, null], "600 K": [0.11, 1.1, 9.2, null], "900 K": [0.1, 1.0, 8.8, null]}, "conductivity_over_relaxation_time_by_axis_1e18_per_ohm_m_s": {"a": {"300 K": [0.15, 1.5, 13, null], "600 K": [0.14, 1.4, 13, null], "900 K": [0.14, 1.4, 13, null]}, "c": {"300 K": [0.047, 0.43, 1.7, null], "600 K": [0.037, 0.34, 1.6, null], "900 K": [0.028, 0.26, 1.5, null]}}, "undoped_seebeck_coefficient_microvolt_per_K": {"600 K": -247, "900 K": -207}, "undoped_seebeck_coefficient_with_scattering_by_density_of_states_microvolt_per_K": {"600 K": -711, "900 K": -476}, "undoped_seebeck_coefficient_by_axis_microvolt_per_K": {"a": {"600 K": -180, "900 K": -170}, "c": {"600 K": -1144, "900 K": -794}}, "undoped_conductivity_over_relaxation_time_1e18_per_ohm_m_s": {"600 K": 2.6e-05, "900 K": 0.0022}, "undoped_conductivity_over_relaxation_time_by_axis_1e18_per_ohm_m_s": {"a": {"600 K": 3.7e-05, "900 K": 0.0032}, "c": {"600 K": 5.5e-06, "900 K": 0.0004}}, "undoped_carriers_of_each_sign_per_cm3": {"600 K": 150000000000000.0, "900 K": 1.4e+16}, "fermi_level_above_the_conduction_band_bottom_eV": {"300 K": [-0.03, 0.05, 0.25, null], "600 K": [-0.12, 0.01, 0.24, null], "900 K": [-0.23, -0.04, 0.23, null]}, "conductivity_mass_in_electron_masses": {"300 K": [0.24, 0.25, 0.3, null], "600 K": [0.26, 0.26, 0.31, null], "900 K": [0.28, 0.28, 0.32, null]}, "seebeck_mass_in_electron_masses": {"300 K": [0.26, 0.27, 0.31, null], "600 K": [0.28, 0.29, 0.3, null], "900 K": [0.29, 0.29, 0.29, null]}, "highest_power_factor_over_relaxation_time_1e10_W_per_m_K2_s": {"300 K": 2.4, "600 K": 7.0, "900 K": 11}, "doping_at_that_power_factor_per_cm3": {"300 K": 2e+19, "600 K": 4e+19, "900 K": 5e+19}, "seebeck_coefficient_at_that_power_factor_microvolt_per_K": {"300 K": -117, "600 K": -135, "900 K": -153}, "gap_of_these_bands_eV": 1.23}, "structure": {"cell": {"a": 4.108, "c": 12.067}, "sites": [["Sr", "1a", 0, 0, 0], ["Sr", "1b", "1/3", "2/3", 0.4803], ["Zn", "1c", "2/3", "1/3", 0.2718], ["Zn", "1c", "2/3", "1/3", 0.7916], ["O", "1c", "2/3", "1/3", 0.4283], ["O", "1c", "2/3", "1/3", 0.9483], ["Te", "1a", 0, 0, 0.6977], ["Se", "1b", "1/3", "2/3", 0.198]], "relaxed_in": "r²SCAN", "starting_structure": "a calculated one from the Open Quantum Materials Database"}, "ground_state": {"method": "r²SCAN", "program": "dft", "energy_above_hull_meV_per_atom": 13, "magnetic_order": "none"}, "notes_on_the_results": {"notes": ["The bands have a gap of 1.23 eV, against a gap of 1.49 eV without spin–orbit coupling.", "The sums count the calculated bands' states within 1.2 eV of the band edges, with BoltzTraP2's limit on the Fermi function's argument (fd._FD_XMAX) set to 60. For the second set, our script finds the mean squared velocity at each energy in bins of 0.005 meV, on up to eight randomly shifted k-meshes.", "BoltzTraP2 interpolated the bands from 395 k-points that symmetry leaves distinct, and misses further points near the edges by about 1 meV. The crystal's lattice planes lie up to 12.1 Å apart, so each k-point near a band edge was put on a line of 16 across the zone, at right angles to those planes. As a check, the sums were repeated with lines of half as many, and with a Fourier series that is smoother from one line to the next, each time with other random shifts. That changes the given tables of Seebeck coefficients and conductivities by 1% or less, with a coefficient's size taken as at least 86 μV/K and at most 500.", "The undoped values hang on the gap, and the coefficient above all on the assumption that electrons and holes have the same relaxation time. At 600 and 900 K they hold only for a perfect crystal, since a real one's defects can outnumber so few carriers. At 300 K so few carriers cross the gap that they aren't given.", "A null Seebeck coefficient at one doping is where the Fermi level would lie over 0.5 eV beyond the gap, which wasn't calculated."]}, "run_times": {"this_property": ["r²SCAN+SOC single point with band energies, 3 runs (8 atoms, 72 k-points): from 7 s (bands at 36 k-points) to 21 s (bands at 43 k-points) on 16 vCPUs, summing to 41 s.", "r²SCAN+SOC single point with band energies (8 atoms, 72 k-points, bands at 12 k-points): 40 s on 4 vCPUs (Intel Xeon).", "r²SCAN+SOC single point with band energies, 2 runs (8 atoms, 72 k-points): 2.8 min (bands at 154 k-points) and 5.0 min (bands at 153 k-points) on 4 vCPUs (Intel Xeon).", "BoltzTraP2, band interpolation and Boltzmann transport, 3 runs (8 atoms, 6 bands): from 16 s to 27 s (both of those: 395 irreducible k-points) on 4 vCPUs (AMD EPYC), summing to 65 s.", "Together these used 49 vCPU-minutes."]}}